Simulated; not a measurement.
{"property": "capture of carriers at a defect's level", "host": "β-Ga₂O₃", "formula": "Ga2O3", "space_group": "C2/m", "defect": "Be on a site of Ga next to F on a site of O", "symbol": "Be_Ga–F_O", "level": "(+1/0)", "lies_on": "site 1 of Ga's 2 kinds (4 O at a mean 1.84 Å in the crystal) and site 1 of O's 3 kinds (3 Ga at a mean 1.91 Å in the crystal)", "series": ["Capture at the levels of Be_Ga–F_O in β-Ga₂O₃", "Capture at the (+1/0) level of Be_Ga in β-Ga₂O₃, alone and with a neighbouring defect", "Capture at the (+1/0) level of F_O in β-Ga₂O₃, alone and with a neighbouring defect"], "method": "Every value is calculated by DFT, and not measured, in our plane-wave PAW DFT code. Each is under its method's name: the screened hybrid HSE06; DD-r²SCAN, which is r²SCAN with a share of 1/ε∞ = 0.265 of unscreened exact exchange; the middle-range hybrid HISS; or plain r²SCAN, whose gap is too narrow. The cell has 170 sites, on r²SCAN's lattice, with one mean-value k-point and smooth cutoffs centred on 510 eV (HSE06 and HISS) and 570 eV (DD-r²SCAN and r²SCAN). Each charge's start came from a search of many sites, shapes and spins in r²SCAN and HSE06, on an earlier build. HSE06 relaxed those starts. To find two states that a downhill path joins, one charge's structure is then given the other charge and relaxed. Each method relaxed both states at those spins, and followed each along the line through the minima, with closed shells kept unpolarised. Lower electronic states were searched for at both minima's structures, and not at the other points. The points take a looser SCF tolerance than the default, which moved a test's energy by under 0.2 meV. Where the carrier leaves its orbital on the defect, the difference of the two curves is extended as a straight line. Levels have Kumagai and Oba's correction (Phys. Rev. B 89, 195205), and count from that method's own band edges. The ions beyond the cell are added, as a second vibration that a point charge displaces, to the relaxation energies, Huang–Rhys factors, light, barriers and cross-sections. Cross-sections follow Alkauskas, Yan and Van de Walle (Phys. Rev. B 90, 075202), on each method's anharmonic curves. All take HSE06's electron–phonon coupling with the bands within 26 meV of the edge, uncorrected for the cell's charge, and a point charge's Sommerfeld factor at HSE06's harmonic mean mass. That analysis is by our own code. There is no spin–orbit coupling, dispersion term, vibrational entropy or narrowing of the gap by vibrations.", "lab_check": {"result": "This kind missed most of the marks that were set before it was compared with measurements. Only its levels passed. The figures are HSE06's, mostly for Si, Ge and GaN, and no gate oxide or silicon nitride was checked.", "levels": "Passed in HSE06 and DD-r²SCAN, and missed in the other two. 55 of 57 were found, and missed by 0.13 eV on average (10% of the gap), and by up to 0.67. DD-r²SCAN's missed by 0.13, HISS's by 0.18 and r²SCAN's by 0.28. Differences within a host missed by 0.14 eV, which is 90% of their mean size, though those over 0.2 eV had the right sign in 93% of pairs. The only three in oxides (Ga₂O₃ and ZnO) were all about 0.4 eV too shallow (34 to 71% of their depth). HSE06's gaps of GaN and AlN are 8% too narrow, and the other hybrids' 5 to 16% too wide. Oxides' gaps may be further off.", "relaxation_energies": "Missed. 20 were too large by 0.17 eV on average (53% of the measured mean), as an offset and not a factor, and the other hybrids' were larger still. In GaN about 0.07 eV of that comes from how the measured ones are defined. Changes within a host were good to 28%, and those over 0.1 eV had the right sign in 96% of pairs. Ten phonon energies were 37% too low, largely as they leave out the ions beyond the cell.", "light": "Missed. All 16 energies were too low, by 0.45 eV on average (17%; DD-r²SCAN's missed by 12% and HISS's by 11%) and by up to 1.3 in ZnO, though changes over 0.2 eV within a host all had the right sign. Ten widths in GaN were within 11% on average, but their order was unreliable.", "cross_sections": "Missed badly. 30 of 44 got a value. The 16 that release under three times their relaxation energy were off by a median factor of 10, and by up to 10⁵. The other 14 were off by a median factor of about 6,000, and by up to 10¹⁰ or more, nearly all too low, as were all 7 at attractive centres.", "barriers": "Missed. The cross-sections' own had a value for only 11, which missed by 0.02 eV on average, or as much as their size. Of the 16 classical barriers on the curves, 8 were under 0.1 eV, and the rest were 0.12 to 2.3 eV. So a high barrier or a small cross-section here doesn't show that the real capture is slow."}, "known_error": "A random sample, of 69 levels of 25 defects, was repeated in HSE06 in a cell about twice as large, at one k-point. In gaps over 2 eV the levels moved by 0.3% of the gap on average, the relaxation energies by 1.5% of their mean and the barriers by 5% of theirs. In narrower gaps those were 1.3%, 7% and 27%, the last mostly in a few cases. Cross-sections typically moved under twofold, but at worst by over 10⁵ (in Ge). By the later, fuller set of those repeats, about one in nine distances between the minima, and one in seven Huang–Rhys factors, moved by 10% or more. Searching 26 crossings in all coordinates changed their barriers by about 20% of their mean, and lowered 5 by over 0.1 eV. In a small cell, VASP's HSE06 repeated 172 sums of the two relaxation energies to 0.3% of their mean in the wider gaps, and to 0.5% in the narrower. In one more it ended in another electronic state, and was 55% higher. A barrier that rests on an extended curve is rough. Searching 61 defects again, with three times the random moves, found a lower state at 7 of their 183 stable charges (4%).", "definitions": "Q is the mass-weighted distance along the straight line from the higher charge's minimum (x = 0) to the lower's (x = 1). A charge's relaxation energy is its energy at the other's structure above its own minimum. Its phonon energy is from the cell's curvature along Q about that minimum, and its Huang–Rhys factor counts the phonons in its relaxation. A barrier on the curves is the least classical energy at which the two states meet, with the carrier at its band's edge. Tunnelling or a crossing off the line can make a real activation energy far lower, and a repulsive centre's field adds to it. Marcus's is (released − λ)²/4λ, for the mean relaxation energy λ, where the two are within twofold. A capture is inverted if it releases more than the final charge's relaxation energy. Light's energies are vertical ones, between the level and that band's edge. They're given where they lie in the gap and both charges keep the carrier on the defect, and don't show that it glows. A width is at half height, for a Gaussian. It takes one vibration along the line for all those in the cell, and so is narrower than they would give wherever soft and stiff ones both take part. A cross-section is for direct capture by many phonons alone, into one final structure, and is the coefficient over √(3kT/m), with the density-of-states mass. It leaves out capture through excited or hydrogen-like states, other vibrations, Auger capture and light, so a real one can be far larger. The carrier is taken to be in its band, though many oxides trap holes by themselves. A host's atom between the sites, with an empty site beside it, has sometimes just swung aside by about 1 Å, with its bonds whole. A small v is a vacancy.", "notes_with_values_in_HSE06_unless_they_name_another_method": ["In this host HSE06 traps a hole with no defect, about 0.24 eV from its band's edge. So a defect binds one only by as much as its level is deeper than that.", "Some of these results are doubtful; see the notes after them."], "band_gap_eV": {"HSE06": 4.21, "DD-r²SCAN": 5.54, "HISS": 5.39, "r²SCAN": 3.02}, "level_above_valence_band_eV": {"HSE06": 0.47, "DD-r²SCAN": 1.21, "HISS": 1.04, "r²SCAN": -0.18}, "distance_between_the_minima_u½Å": {"HSE06": 3.27, "DD-r²SCAN": 3.5, "HISS": 3.56, "r²SCAN": 2.5}, "longest_move_of_an_atom_Å": {"HSE06": 0.35, "DD-r²SCAN": 0.39, "HISS": 0.39, "r²SCAN": 0.27}, "part_of_each_relaxation_energy_from_ions_beyond_the_cell_eV": 0.3, "states": [{"charge": 1, "net_spin_μB": 1, "structure_in_HSE06": "One Be lies on a 4-fold site of Ga, with 3 O at 1.59 to 1.74 Å and 1 F at 1.71 Å. One F lies 0.32 Å from a 3-fold site of O, with 1 Be at 1.71 Å, 2 Ga at 2.21 to 2.29 Å and 5 O at 2.62 to 2.85 Å. Those two atoms are 1.71 Å apart.", "relaxation_is_a_rough_one_from_an_extended_curve_in": "HSE06, DD-r²SCAN and HISS", "relaxation_energy_eV": {"HSE06": 1.27, "DD-r²SCAN": 1.4, "HISS": 1.54}, "phonon_energy_meV": {"HSE06": 34, "DD-r²SCAN": 35, "HISS": 36}, "Huang_Rhys_factor": {"HSE06": 32.0, "DD-r²SCAN": 35.0, "HISS": 38.0}}, {"charge": 0, "net_spin_μB": 0, "structure_in_HSE06": "One Be lies 0.50 Å from a 4-fold site of Ga, with 3 O at 1.57 to 1.61 Å. One F lies on a 3-fold site of O, with 2 Ga at 2.01 Å, 1 Be at 2.35 Å and 1 O at 2.57 Å. Those two atoms are 2.35 Å apart.", "relaxation_energy_eV": {"HSE06": 1.61, "DD-r²SCAN": 1.77, "HISS": 1.82, "r²SCAN": 1.07}, "phonon_energy_meV": {"HSE06": 35, "DD-r²SCAN": 36, "HISS": 36}, "Huang_Rhys_factor": {"HSE06": 41.0, "DD-r²SCAN": 45.0, "HISS": 46.0}}], "electron_capture": {"reaction": "Be_Ga–F_O(+1) + e⁻ → Be_Ga–F_O(0)", "centre": "attractive", "energy_released_eV": {"HSE06": 3.74, "DD-r²SCAN": 4.34, "HISS": 4.35, "r²SCAN": 3.21}, "Marcus's_barrier_eV": {"HSE06": 0.92, "DD-r²SCAN": 1.19, "HISS": 1.06}, "emitted_light_eV": {"HSE06": 2.13, "DD-r²SCAN": 2.56, "HISS": 2.53, "r²SCAN": 2.14}, "its_width_at_0_K_eV": {"HSE06": 0.59, "DD-r²SCAN": 0.58, "HISS": 0.59}, "doubts_on_the_cross_section": "The coupling along the line is very weak, as it is where symmetry forbids it, so other vibrations, or a band just past the edge, may carry the capture. An attractive centre often captures much faster through its hydrogen-like states.", "direct_multiphonon_cross_section_at_300_K_cm²": {"HSE06": "under 1e-24", "DD-r²SCAN": "under 1e-24", "HISS": "under 1e-24"}, "in_HSE06": {"coupling_eV_per_u½Å": 0.0025, "coupling_taken_at": "Be_Ga–F_O(+1)", "Sommerfeld_factor_at_300_K": 7.7}}, "hole_capture": {"reaction": "Be_Ga–F_O(0) + h⁺ → Be_Ga–F_O(+1)", "centre": "neutral", "energy_released_eV": {"HSE06": 0.47, "DD-r²SCAN": 1.21, "HISS": 1.04, "r²SCAN": -0.18}, "barrier_rests_on_an_extended_curve_in": "HSE06, DD-r²SCAN and HISS", "barrier_on_the_curves_eV": {"DD-r²SCAN": 0.01, "HISS": 0.05}, "Marcus's_barrier_eV": {"HSE06": 0.16, "DD-r²SCAN": 0.02, "HISS": 0.06}, "absorbed_light_that_frees_the_carrier_eV": {"HSE06": 2.08, "DD-r²SCAN": 2.98, "HISS": 2.86, "r²SCAN": 0.88}, "direct_multiphonon_cross_section_at_300_K_cm²": {"HSE06": 1.9e-17, "DD-r²SCAN": 3.8e-15, "HISS": 7.9e-16}, "its_range_among_the_hybrids_in_decades": 2.3, "in_HSE06": {"coupling_eV_per_u½Å": 0.0099, "coupling_taken_at": "Be_Ga–F_O(+1)", "Sommerfeld_factor_at_300_K": 1.0, "coefficient_at_300_K_cm³_per_s": 1.2e-10, "cross_section_cm²": {"150 K": 2.5e-18, "450 K": 5.4e-17}, "its_activation_energy_near_300_K_eV": 0.07}}, "agreement_between_methods": {"the_level_lies": {"in the gap's lower half": "HSE06, DD-r²SCAN and HISS", "outside the gap": "r²SCAN"}, "the_lower_barrier_on_the_curves_is": {"the hole's": "HSE06, DD-r²SCAN and HISS"}, "the_electron's_capture_is": {"inverted": "HSE06, DD-r²SCAN and HISS"}, "the_hole's_capture_is": {"not inverted": "HSE06, DD-r²SCAN and HISS"}, "range_of_λ_among_the_hybrids_as_percent_of_its_mean": 15}, "atoms_in_HSE06": {"orbital_that_takes_the_carrier": "By Löwdin's projections at x = 0.5 and one k-point, which can make like atoms differ, it has 59% on O3 (mostly p) and 21% on O4 (mostly p), and 3% on the half of the atoms that is furthest from the defect.", "bonds_and_near_distances_that_change_most_Å_from_+1_to_0": ["Be1–F1 1.713 → 2.354", "O3–O4 2.44 → 2.80", "Ga2–F1 2.291 → 2.009", "Ga1–F1 2.212 → 2.006", "O3–Ga4 2.131 → 1.946", "O3–Be1 1.740 → 1.571", "Ga3–O3 1.929 → 1.833"], "columns": "atom | place at x = 0, in Å from the defect's middle | move to x = 1, in Å | moments at x = 0 and 1, in μB | Bader charges likewise", "nearest_atoms": ["Be1 | 0.18 0.07 0.83 | 0.17 -0.10 0.27 | 0.01 0.00 | 1.76 1.76", "F1 | -0.18 -0.07 -0.83 | -0.05 0.05 -0.34 | 0.01 0.00 | -0.87 -0.81", "O1 | 1.11 1.35 0.94 | 0.02 -0.02 0.01 | 0.00 0.00 | -1.45 -1.46", "O2 | -1.07 -0.01 1.88 | 0.04 -0.02 0.05 | 0.01 0.00 | -1.46 -1.48", "O3 | 1.08 -1.41 1.04 | 0.05 0.03 -0.09 | 0.72 0.00 | -0.92 -1.46", "Ga1 | 0.12 -1.62 -2.38 | 0.00 0.03 0.01 | 0.00 0.00 | 2.06 2.07", "Ga2 | 0.13 1.59 -2.38 | -0.02 -0.05 0.00 | 0.00 0.00 | 2.05 2.07", "O4 | 0.68 -1.55 3.44 | -0.05 0.00 0.26 | 0.19 0.00 | -1.23 -1.34", "Ga3 | 0.14 -3.04 0.62 | 0.07 0.11 0.01 | 0.01 0.00 | 1.98 1.98", "Ga4 | 3.19 -1.53 1.28 | -0.14 0.01 -0.04 | 0.00 0.00 | 2.04 2.04"]}, "curves_in_HSE06": {"columns": "x | Q in u½Å | the cell's energy in eV above its own minimum, of Be_Ga–F_O(+1) | of Be_Ga–F_O(0). Brackets mark a point that the curve leaves out, as one charge's electrons are changing their state there or before it, and a dash one that wasn't obtained.", "points": ["-0.83 | -2.71 | 2.689 | 6.225", "-0.68 | -2.23 | 1.476 | 4.615", "-0.51 | -1.65 | 0.649 | 3.311", "-0.36 | -1.17 | 0.274 | 2.535", "0.00 | 0.00 | 0.000 | 1.308", "0.25 | 0.82 | 0.073 | 0.752", "0.50 | 1.63 | 0.247 | 0.349", "0.75 | 2.45 | (0.465) | 0.092", "1.00 | 3.27 | (0.580) | 0.000", "1.31 | 4.29 | (0.733) | 0.162", "1.60 | 5.21 | (1.169) | 0.619", "1.88 | 6.14 | – | 1.417", "2.17 | 7.08 | – | 2.617"]}, "host_crystal": {"primitive_cell_Å": ["0.0000 3.0398 0.0000", "-1.3888 0.0000 5.6410", "6.1283 -1.5199 0.0022"], "supercell_matrix": [[-2, -2, -1], [-4, 1, 0], [1, -1, -2]], "nearest_image_Å": 12.6, "means_over_directions_in_r²SCAN": {"optical_permittivity": 3.78, "static_permittivity": 11.0, "mean_longitudinal_optical_phonon_meV": 80}, "masses_of_one_band_and_valley_in_HSE06": {"electron": {"density_of_states": 0.27, "harmonic_mean": 0.27}, "hole": {"density_of_states": 3.7, "harmonic_mean": 3.6}}}, "notes_on_the_results": {"notes_with_values_in_HSE06_unless_they_name_another_method": ["In r²SCAN the level lies outside the gap, so one of the two charges would give up its carrier to a band.", "In r²SCAN the two states didn't keep one localised orbital and their own minima along the line, so there are no curves."]}, "run_times": ["HSE06 relaxation and search for lower electronic states in our DFT code, 3 runs (170 atoms): 21 to 37 s each on one H100.", "HSE06 in our DFT code: both charges' relaxations, the points of both curves, and the searches for lower electronic states (170 atoms): 198 s on one H100.", "HSE06 relaxation of the perfect supercell, and band edges in the primitive cell, in our DFT code (170 atoms): 19 s on one H200.", "HSE06 electron–phonon couplings with the band edges in our DFT code (170 atoms): 118 s on one H100.", "DD-r²SCAN in our DFT code: both charges' relaxations, the points of both curves, and the searches for lower electronic states (170 atoms): 383 s on one H100.", "DD-r²SCAN relaxation of the perfect supercell, and band edges in the primitive cell, in our DFT code (170 atoms): 23 s on one H200.", "HISS in our DFT code: both charges' relaxations, the points of both curves, and the searches for lower electronic states (170 atoms): 314 s on one H100.", "HISS relaxation of the perfect supercell, and band edges in the primitive cell, in our DFT code (170 atoms): 51 s on one H200.", "r²SCAN in our DFT code: both charges' relaxations, the points of both curves, and the searches for lower electronic states (170 atoms): 1,128 s on 32 vCPUs (AMD EPYC 9755).", "r²SCAN relaxation of the perfect supercell, and band edges in the primitive cell, in our DFT code (170 atoms): 30 s on 32 vCPUs (AMD EPYC)."]}